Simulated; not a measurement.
{"formula": "Tl2Sn2S3", "space_group": "C2/c", "property": "lattice thermal conductivity", "of": {"temperature_K": 600}, "method": {"name": "the phonons' Boltzmann equation with three-phonon, four-phonon and isotope scattering, and wave-like tunnelling between branches, on forces from r²SCAN+rVV10", "program": "The DFT code, phono3py 4.13 and FourPhonon 1.3, with our own scripts for the force constants", "known_error": "In our tests near 300 K, some in PBEsol, crystals that were too anharmonic for this method or had imaginary modes came out at 0.3 to 4 times the measured value."}, "notes": ["The crystal is taken as perfectly ordered, and any mixing of its elements on one kind of site, as in a solid solution, would usually lower the conductivity, and greatly if their masses differ widely.", "An element's sites are numbered in the order in which the structure lists them.", "Wavevectors q are in the reciprocal axes of the conventional cell.", "The vibrations are calculated without spin–orbit coupling, which can shift them with such heavy atoms.", "The remaining notes are on the crystal's structure and ground state.", "Without spin–orbit coupling, a narrow gap in r²SCAN+rVV10 of a compound of Sb, Te, Hg or Tl can be too wide as well as too narrow."], "caution": "Some of these results are doubtful; see the notes after them.", "structure": {"cell": {"a": 14.218, "b": 7.952, "c": 7.044, "beta": 106.02}, "sites": [["Tl", "8f", 0.1181, 0.1061, 0.015], ["Sn", "8f", 0.1202, 0.369, 0.4569], ["S", "4e", 0, 0.5877, 0.25], ["S", "8f", 0.2262, 0.4186, 0.1874]], "relaxed_in": "r²SCAN+rVV10", "starting_structure": "a calculated one from the Materials Project"}, "values": {"conductivity_W_per_m_K": null}, "ground_state": {"method": "r²SCAN+rVV10", "program": "dft", "energy_above_hull_meV_per_atom": 0, "magnetic_order": "none"}, "notes_on_the_results": {"notes": ["The conductivity isn't settled, since in displacements as large as thermal motion's at 600 K the cubic forces are 32.3% of the harmonic ones, and we trust force constants of the lattice at rest only up to 30%. The fitted force constants give no imaginary phonon.", "Its phonons' widths are on average 26.6% of their frequencies, counting none as over 100%, where we trust this perturbation theory only up to 8%. Without four-phonon scattering, whose calculated rates are unsure once they are so high, the mean width would be 12.0%. The solution itself came to 0.33 W/(m K), as a mean over directions. That and the figures below may be far off, and count as no values. In our tests, crystals that were too anharmonic mostly came out at 0.4 to 0.9 times their measured conductivities, but CuI at 4 times. The force constants were fitted to the forces in 100 randomly displaced supercells, with Born charges found by perturbation theory with r²SCAN.", "By direction, the solution came to 0.35 W/(m K) along a, 0.24 along b and 0.44 along c, and its principal values are 0.24, 0.32 and 0.44. The lowest lies along b.", "The heat capacity is 1.50 MJ/(m³ K). In displacements as large as classical thermal motion's, the cubic forces are 32% of the harmonic ones. The strongest bonds set that figure, which says little of a loosely held atom. Over all the modes, most of which carry little heat, the phonons' widths are on average 26.6% of their frequencies, and would be 12.0% without four-phonon scattering. Four-phonon collisions make 43% of the scattering of those that carry the heat.", "Half of the heat is carried by phonons below 20 cm⁻¹, and nine tenths below 206, in a spectrum that reaches 298. Half is carried by free paths of over 2.9 nm, in modes that hold 0.86% of the heat capacity. Half is carried by phonons that are faster than 1.3 km/s, and half by those that live longer than 2.5 ps. These medians follow whichever modes still carry the heat, so more scattering can raise them.", "By frequency, in steps of 25 cm⁻¹ from zero, the shares of the heat are 62, 12, 7, 4, 1, 2, 2, 0, 2 and 4%, with 4% above 250. By branch, counted from the lowest at each wavevector, the first 6 carry 23, 27, 19, 1, 1 and 1%, and the other 36 together 29%.", "These are the 8 modes with the largest shares of the heat on this mesh of 630 wavevectors, each with its number of equivalent wavevectors, its frequency, speed and lifetime, and their joint share: branch 3 at q = (1/5, 0, 0), ×2, 12 cm⁻¹, 2.3 km/s, 11 ps, 2.9%; branch 3 at q = (0, 1/7, 0), ×2, 14 cm⁻¹, 2.3 km/s, 8.1 ps, 2.7%; branch 2 at q = (1/5, 0, −1/9), ×2, 9 cm⁻¹, 1.3 km/s, 23 ps, 2.1%; branch 3 at q = (0, 0, 1/9), ×2, 14 cm⁻¹, 2.5 km/s, 6.2 ps, 2.1%; branch 2 at q = (1/5, 1/7, 0), ×4, 9 cm⁻¹, 1.3 km/s, 13 ps, 2.0%; branch 1 at q = (1/5, 1/7, 0), ×4, 9 cm⁻¹, 1.6 km/s, 7.4 ps, 1.9%; branch 2 at q = (1/5, 0, 0), ×2, 7 cm⁻¹, 1.6 km/s, 15 ps, 1.8%; branch 3 at q = (1/5, 1/7, 0), ×4, 18 cm⁻¹, 2.2 km/s, 3.4 ps, 1.7%. The modes nearest Γ also stand for the longer waves that the mesh misses, so their shares, and those of the lowest frequencies, depend on the mesh. The four-phonon rates are sampled at random, so the lifetime and share of a mode that is scattered mostly that way can be far off.", "It would be 31% higher without four-phonon scattering, the same with one isotope of each element, and the same by relaxation times, which treat every collision as resisting the flow. Tunnelling between modes gives 67% of it, or 0.22 W/(m K), which is left out of the shares of the heat above. Our own correction for the longest sound waves, which phono3py's mesh samples poorly, gives 4% of the conductivity. In grains of 100 nm, whose walls scatter every phonon, it is 0.33 W/(m K), or 100% as much. That includes 0.22 W/(m K) of tunnelling, which was calculated again with the walls' scattering added to the modes' widths. Of the heat in those grains, tunnelling aside, half is carried below 20 cm⁻¹ and nine tenths below 214, and the lowest three branches carry 67%. With tunnelling, the conductivity within such a grain is 0.34 W/(m K) along a, 0.23 along b and 0.43 along c. Tunnelling isn't calculated again for the mean values without four-phonon scattering and with one isotope of each element, but is held at 0.22 W/(m K).", "By the fitted force constants, the lowest optical mode at Γ is 30 cm⁻¹, with 63% of its kinetic energy on Tl, 20% on S (14% on S1) and 16% on Sn; and the lowest mode of the waves that double the cell, at q = (1/2, 1/2, 0), is 19 cm⁻¹, moving the atoms mostly along c, with 60% of its kinetic energy on Tl, 29% on Sn and 11% on S. Under 40 cm⁻¹ the fit can be off by tens of cm⁻¹, and can hide a weak instability. A mode can be low because its atoms are heavy, so these shares needn't show which atom is held most loosely.", "At 600 K its phonons are strongly damped. Heat then also shifts their frequencies, which is left out, and can change the value by a third or more.", "A separate calculation of its harmonic spectrum, by frozen waves, found no imaginary mode at its own wavevectors."]}, "run_times": {"this_property": ["Drawing of randomly displaced supercells: 1 s on 4 vCPUs (AMD EPYC).", "r²SCAN+rVV10 single point, 104 runs: from 6 s (42 atoms, 4 k-points) to 33 s (70 atoms, 12 k-points) on 16 vCPUs, summing to 27 min.", "r²SCAN DFPT permittivity and Born charges with their ground state (14 atoms, 72 k-points, 252-point k-mesh for the density and further k-points of its own for the field's response): 2.4 min on 16 vCPUs (AMD EPYC).", "phono3py and FourPhonon, phonon Boltzmann transport with three-phonon scattering and randomly sampled four-phonon processes, after a fit of force constants to given forces (14 atoms, 630 three-phonon q-points): 6.6 min on 16 vCPUs (AMD EPYC).", "Together these used 9.5 vCPU-hours."]}}